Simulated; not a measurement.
{"formula": "C4H7ON", "space_group": "P-1", "property": "spin–orbit splittings at the band edges", "method": {"name": "r²SCAN with spin–orbit coupling", "program": "dft", "known_error": "In our tests on 11 semiconductors with no atom heavier than tellurium, r²SCAN's split-off energies were typically 5% under the measured ones (in Carrier and Wei, arXiv:cond-mat/0403409), while its gaps are usually too narrow, and its spin splittings have had only one test against measurement (Sakano et al., arXiv:1205.3005)."}, "notes": ["The bands, and so the gap, were made self-consistent with spin–orbit coupling, with no atom moved.", "The crystal has an inversion, which with time reversal keeps every level twofold, so no band's spins are split.", "Coordinates of k are in the reciprocal axes of the conventional cell.", "The remaining notes are on the crystal's structure and ground state.", "In a crystal of molecules, the gap in r²SCAN+rVV10 was typically 35 to 45% narrower than by G₀W₀ in our tests."], "structure": {"cell": {"a": 4.809, "b": 6.303, "c": 7.271, "alpha": 84.56, "beta": 74.54, "gamma": 71.43}, "sites": [["C", "2i", 0.1359, 0.1268, 0.3003], ["C", "2i", 0.1149, 0.4866, 0.695], ["C", "2i", 0.1994, 0.4842, 0.1775], ["C", "2i", 0.3293, 0.2327, 0.1379], ["H", "2i", 0.0887, -0.0155, 0.2544], ["H", "2i", 0.187, 0.5892, 0.0499], ["H", "2i", 0.245, 0.0723, 0.4179], ["H", "2i", 0.3045, 0.1986, -0.0003], ["H", "2i", 0.3261, 0.5441, 0.2547], ["H", "2i", 0.3304, 0.7053, 0.5379], ["H", "2i", 0.4316, 0.8352, 0.8635], ["O", "2i", 0.3139, 0.3052, 0.6493], ["N", "2i", 0.1426, 0.6893, 0.6387]], "relaxed_in": "r²SCAN+rVV10", "starting_structure": "a measured one from the Crystallography Open Database"}, "values": {"r²SCAN_gap_without_the_coupling_eV": 5.26, "r²SCAN_gap_with_the_coupling_eV": 5.26, "valence_top_at": "zone-boundary point k = (0.5, 0.5, 0)", "conduction_bottom_at": "zone-boundary point k = (0.5, 0, 0)", "valence_spin_splitting_meV": 0, "valence_spin_splitting_coefficient_α_eV_Å": 0, "conduction_spin_splitting_meV": 0, "conduction_spin_splitting_coefficient_α_eV_Å": 0}, "ground_state": {"method": "r²SCAN+rVV10", "program": "dft", "energy_above_hull_meV_per_atom": 101, "magnetic_order": "none"}, "notes_on_the_results": {"notes": ["Without the coupling, neither edge is a threefold level that lies clear of the other bands, so no split-off energy is given.", "The remaining notes are on the crystal's structure and ground state.", "Its volume ends 7% smaller and its cell's c ends 6% shorter than in the measured structure from which it began. The calculation leaves out thermal and zero-point expansion."]}, "run_times": {"this_property": ["r²SCAN single point, 2 runs (26 atoms): 5 s (60 k-points) and 7 s (196 k-points) on 16 vCPUs (AMD EPYC).", "r²SCAN single point with band energies, 3 runs (26 atoms, 60 k-points): from 5 s (bands at 61 k-points) to 7 s (bands at 15 k-points) on 16 vCPUs (AMD EPYC), summing to 18 s.", "r²SCAN+SOC single point with band energies (26 atoms, 60 k-points, with a search for the band edges over many further k-points): 10 s on 16 vCPUs (AMD EPYC).", "Together these used 11 vCPU-minutes."]}}